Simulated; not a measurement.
{"formula": "LaMg2GeN", "space_group": "Cmcm", "property": "band gap", "method": {"name": "HSE06, without phonons or spin–orbit coupling", "program": "dft", "known_error": "In our tests HSE06 closed several narrow gaps, of up to 0.3 eV, and an optical one of 0.75 eV. A zero can also be false where the real crystal has a lower symmetry."}, "notes": ["The calculation keeps the crystal's symmetry, so it could miss a gap that needs orbitals or charges to order, or atoms to pair."], "caution": "The crystal's structure or ground state is in some doubt; see the notes after the results.", "values": {"band_gap_eV": 0.0}, "structure": {"cell": {"a": 3.972, "b": 12.412, "c": 7.657}, "sites": [["La", "4c", 0, 0.4627, 0.25], ["Mg", "8f", 0, 0.16, 0.054], ["Ge", "4c", 0, 0.7341, 0.25], ["N", "4a", 0, 0, 0]], "relaxed_in": "r²SCAN", "starting_structure": "a calculated one from the Alexandria database"}, "ground_state": {"method": "r²SCAN", "program": "dft", "energy_above_hull_meV_per_atom": 63, "band_gap_eV": 0.0, "magnetic_order": "none"}, "notes_on_the_results": {"notes": ["The valence and conduction bands overlap, by at least 0.25 eV.", "The remaining notes are on the crystal's structure and ground state.", "The ground state's bands, in r²SCAN, touch or overlap only slightly, and that functional can close a real gap."]}, "run_times": {"this_property": ["HSE06 single point with band energies (10 atoms, 96 k-points, bands at 8 k-points): 51 s on 16 vCPUs (Intel Xeon)."]}}